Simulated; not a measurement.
{"series": "Capture at the levels of Se_O in wurtzite ZnO", "what_changes": "the charge", "about": "These values are gathered from the members' own records, and the series may have further members that aren't given here. A pair of members is compared in the methods that have both. The methods disagree on it if two put it in opposite orders, each by more than any stated margin, and it's otherwise too close to tell if one is within that margin. Signs are counted likewise. A percentage is null where the mean size is within the margin. Agreement between methods doesn't show that they're right.", "quantities": [{"quantity": "the level above the valence band, in eV", "methods_and_checks": ["DFT, in supercells of 120 to 224 sites, with the screened hybrid HSE06, r²SCAN with 1/ε∞ of exact exchange (DD-r²SCAN), the middle-range hybrid HISS and plain r²SCAN. Each has its own band edges and its own curves, along the line between the two charges' minima. A small v is a vacancy. HSE06's levels passed their lab check, missing 55 measured ones, mostly in Si, Ge and GaN, by 0.13 eV on average (10% of the gap), while HISS's and r²SCAN's failed it. HSE06's differences within a host missed by 0.14 eV, nearly their own mean size, its only three in oxides were about 0.4 eV too shallow, and no gate oxide or silicon nitride was checked."], "members": [{"member": "(+2/+1)", "note": "Its own record has further notes.", "HSE06": 0.29, "DD-r²SCAN": 0.58, "HISS": 0.74}, {"member": "(+1/0)", "HSE06": 0.31, "DD-r²SCAN": 0.69, "HISS": 0.69}], "agreement": {"margin": 0.03, "all methods": {"on_each_member's_sign": {"disagree": 0}, "on_each_pair's_order": {"agree": 0}}, "DD-r²SCAN against HSE06": {"on_each_member's_sign": {"disagree": 0}, "on_each_pair's_order": {"agree": 0, "disagree": 0}, "mean_difference": 0.335, "mean_absolute_difference_as_percent_of_the_mean_size": 111.7, "mean_absolute_difference_in_changes_between_members_as_percent_of_their_mean_size": null}, "HISS against HSE06": {"on_each_member's_sign": {"disagree": 0}, "on_each_pair's_order": {"agree": 0, "disagree": 0}, "mean_difference": 0.415, "mean_absolute_difference_as_percent_of_the_mean_size": 138.3, "mean_absolute_difference_in_changes_between_members_as_percent_of_their_mean_size": null}}}, {"quantity": "the mean of the two charges' relaxation energies, in eV", "methods_and_checks": ["DFT, in supercells of 120 to 224 sites, with the screened hybrid HSE06, r²SCAN with 1/ε∞ of exact exchange (DD-r²SCAN), the middle-range hybrid HISS and plain r²SCAN. Each has its own band edges and its own curves, along the line between the two charges' minima. A small v is a vacancy. These missed their lab check: 20 in HSE06, mostly in GaN, were too large by 0.17 eV on average (53% of their mean), as an offset and not a factor, though changes within a host were good to 28%."], "members": [{"member": "(+2/+1)", "note": "Its own record has further notes. HSE06's, DD-r²SCAN's and HISS's rest on an extended curve.", "HSE06": 1.83, "DD-r²SCAN": 2.01, "HISS": 2.27}, {"member": "(+1/0)", "note": "HSE06's rests on an extended curve.", "HSE06": 0.56, "DD-r²SCAN": 0.61, "HISS": 0.71}], "agreement": {"margin": 0.03, "all methods": {"on_each_member's_sign": {"disagree": 0}, "on_each_pair's_order": {"disagree": 0}}, "DD-r²SCAN against HSE06": {"on_each_member's_sign": {"disagree": 0}, "on_each_pair's_order": {"disagree": 0}, "mean_difference": 0.115, "mean_absolute_difference_as_percent_of_the_mean_size": 9.6, "mean_absolute_difference_in_changes_between_members_as_percent_of_their_mean_size": 10.2}, "HISS against HSE06": {"on_each_member's_sign": {"disagree": 0}, "on_each_pair's_order": {"disagree": 0}, "mean_difference": 0.295, "mean_absolute_difference_as_percent_of_the_mean_size": 24.7, "mean_absolute_difference_in_changes_between_members_as_percent_of_their_mean_size": 22.8}}}, {"quantity": "the classical barrier to capturing an electron, in eV, where the level is in the gap and the curves give one under 2.5", "methods_and_checks": ["DFT, in supercells of 120 to 224 sites, with the screened hybrid HSE06, r²SCAN with 1/ε∞ of exact exchange (DD-r²SCAN), the middle-range hybrid HISS and plain r²SCAN. Each has its own band edges and its own curves, along the line between the two charges' minima. A small v is a vacancy. These missed their lab check: half of 16 in HSE06 were 0.12 to 2.3 eV where the measured activation energy is under 0.09, so a high one doesn't show that the real capture is slow."], "members": [{"member": "(+2/+1)", "note": "Its own record has further notes. HSE06's, DD-r²SCAN's and HISS's rest on an extended curve.", "HSE06": 0.01, "DD-r²SCAN": 0.01, "HISS": 0.0}, {"member": "(+1/0)"}]}, {"quantity": "the classical barrier to capturing a hole, in eV, where the level is in the gap and the curves give one under 2.5", "methods_and_checks": ["DFT, in supercells of 120 to 224 sites, with the screened hybrid HSE06, r²SCAN with 1/ε∞ of exact exchange (DD-r²SCAN), the middle-range hybrid HISS and plain r²SCAN. Each has its own band edges and its own curves, along the line between the two charges' minima. A small v is a vacancy. These missed their lab check: half of 16 in HSE06 were 0.12 to 2.3 eV where the measured activation energy is under 0.09, so a high one doesn't show that the real capture is slow."], "members": [{"member": "(+2/+1)", "note": "Its own record has further notes."}, {"member": "(+1/0)", "note": "HSE06's, DD-r²SCAN's and HISS's rest on an extended curve.", "HSE06": 0.02, "DD-r²SCAN": 0.01, "HISS": 0.0}]}]}